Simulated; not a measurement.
{"formula": "CaNbSi2O7", "space_group": "C2", "property": "band gap and magnetic moments under pressure", "method": {"name": "r²SCAN, from cells of slightly less and more volume with the shape and atoms relaxed, at 0 K", "program": "dft", "known_error": "In our tests of r²SCAN on nine mostly stiff crystals without moments, the gap's dE/d ln V was on average 1.0 eV from the measured one and its dE/dP 7 meV per GPa, though a soft crystal's error per GPa can be many times that, and those tests say nothing of a magnet's slopes."}, "notes": ["The remaining notes are on the crystal's structure and ground state.", "r²SCAN can choose the wrong magnetic order, or give one to a crystal that really has none."], "caution": "Some of these results are doubtful; see the notes after them.", "values": {"gap_slope_with_pressure_meV_per_GPa": -2.2, "gap_slope_with_log_volume_eV": 0.33, "least_direct_gap_slope_with_log_volume_eV": 0.07, "log_moment_slope_with_log_volume": 0.16, "hydrostatic_bulk_modulus_GPa": 151}, "structure": {"cell": {"a": 6.786, "b": 8.62, "c": 4.635, "beta": 100.37}, "sites": [["Ca", "2a", 0, 0, 0], ["Nb", "2a", 0, 0.6116, 0], ["Si", "4c", 0.2139, 0.2865, 0.4191], ["O", "2b", 0, 0.2257, 0.5], ["O", "4c", 0.126, 0.7954, 0.2796], ["O", "4c", 0.189, 0.4469, 0.2357], ["O", "4c", 0.2271, 0.6457, 0.7896]], "relaxed_in": "r²SCAN", "starting_structure": "a calculated one from the Open Quantum Materials Database"}, "ground_state": {"method": "r²SCAN", "program": "dft", "energy_above_hull_meV_per_atom": 44, "band_gap_eV": 0.77, "magnetic_order": "ferromagnetic", "kind_of_order_is_decided_in_this_method": false}, "notes_on_the_results": {"notes": ["With 2% less and more volume (steps of 0.02 in ln V), and the shape and atoms relaxed, in the same magnetic order, the pressure changes by +3.11 and −2.94 GPa, which is a bulk modulus of 151 GPa. Each 1% of volume changes a by 0.21%, b by 0.42% and c by 0.39%, and the angles too.", "The r²SCAN gap changes by −5 meV when squeezed and by +8 meV when stretched, so dE/d ln V is 0.33 eV and dE/dP is −2.2 meV per GPa.", "The least direct gap changes by 0 meV when squeezed and by +2 meV when stretched, so its dE/d ln V is 0.07 eV and its dE/dP is −0.4 meV per GPa. The two sides differ, so that slope is rough.", "The integral of the spin density's size, which is 0.10 μB per atom, changes by −0.33% when squeezed and by +0.33% when stretched, so d ln m/d ln V is 0.16. The net moment doesn't change.", "A slope of under 1 eV in the volume is within the method's error, so even its sign is unsure.", "The remaining notes are on the crystal's structure and ground state.", "The magnetic order is undecided, since the lowest states are too close to rank with confidence.", "The gap depends on the order: in r²SCAN and on the same k-points, another state, with opposed spins and no net moment, has a gap that is 0.15 eV wider.", "Without a U, the gap in r²SCAN of a compound with moments on an open d shell can be several times too narrow."]}, "run_times": {"this_property": ["r²SCAN relaxation in a fixed cell, 7 runs (11 atoms, 324 k-points, spin-polarised): from 18 s (1 step) to 77 s (5 steps) on 16 vCPUs, summing to 4.4 min.", "r²SCAN single point with band energies, 3 runs (11 atoms, 324 k-points, spin-polarised): from 17 s (bands at 77 k-points) to 23 s (bands at 75 k-points) on 16 vCPUs (AMD EPYC), summing to 60 s.", "Together these used 86 vCPU-minutes."]}}